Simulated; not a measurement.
{"formula": "ZrRhPdAl", "space_group": "F-43m", "property": "relaxed structure and formation energy", "method": {"name": "r²SCAN", "program": "dft", "known_error": "On alloys and other crystals with few anions or none in our tests, it missed measured formation enthalpies by 0.05 eV per atom and volumes by 1.5% on average. Its competing phases and elements may have used any of our builds. Put on one zero, their energies agreed within 0.13 meV per atom in nine of ten, but about one magnetic run in fifty ended in another state."}, "notes": ["A learned potential took the relaxation's first steps, and DFT finished it. No distortion of lower symmetry was looked for, except any that an order of spins or orbitals brings, so the crystal may be unstable against one.", "The hull is built from a list of measured and predicted phases of these elements, in the same method. Most of those were relaxed by a learned potential and then loosely by DFT, which in a few left the potential's cell as it was.", "In our tests the cohesive energies of 22 transition metals missed by 0.4 eV per atom on average, and a compound carries its elements' errors in proportion.", "The states at the Fermi level are averaged over about 0.1 eV.", "The formation energy is relative to ω-Zr (lower in r²SCAN than its usual form), fcc Rh, fcc Pd (ferromagnetic in r²SCAN, unlike the real metal; the moments lower that metal by about 10 meV per Pd atom) and fcc Al.", "Our list of phases has no other structure of this formula, so none was compared."], "structure": {"cell": {"a": 6.363}, "sites": [["Zr", "4a", 0, 0, 0], ["Rh", "4c", 0.25, 0.25, 0.25], ["Pd", "4d", 0.75, 0.75, 0.75], ["Al", "4b", 0.5, 0.5, 0.5]], "relaxed_in": "r²SCAN", "before_relaxation": {"source": "a calculated one from the Alexandria database", "space_group": "F-43m", "cell": {"a": 6.409}, "sites": [["Zr", "4a", 0, 0, 0], ["Rh", "4c", 0.25, 0.25, 0.25], ["Pd", "4d", 0.75, 0.75, 0.75], ["Al", "4b", 0.5, 0.5, 0.5]]}}, "values": {"formation_energy_eV_per_atom": -0.894, "energy_above_hull_meV_per_atom": 56, "cohesive_energy_eV_per_atom": 5.6, "band_gap_eV": 0.0, "states_at_fermi_level_per_eV_per_atom": 0.65, "unenhanced_sommerfeld_coefficient_mJ_per_K2_per_mol_of_atoms": 1.53, "density_g_per_cm3": 8.44, "volume_Å3_per_atom": 16.1, "magnetic_order": "none", "dimensions_of_bonding": 3, "is_polar": false, "nearest_neighbours_Å": {"Rh–Al": 2.76, "Zr–Pd": 2.76, "Zr–Rh": 2.76}, "neighbours": {"Zr": "4 Rh at 2.76 Å, 4 Pd at 2.76 Å and 6 Al at 3.18 Å", "Rh": "4 Al at 2.76 Å, 4 Zr at 2.76 Å and 6 Pd at 3.18 Å", "Pd": "4 Zr at 2.76 Å, 4 Al at 2.76 Å and 6 Rh at 3.18 Å", "Al": "4 Rh at 2.76 Å, 4 Pd at 2.76 Å and 6 Zr at 3.18 Å"}, "lowest_mixture_of_other_formulas": [{"formula": "Pd2ZrAl", "space_group": "P6_3/mmc", "share_of_atoms": 0.5, "formation_energy_eV_per_atom": -0.855, "structure_is_from": "OQMD"}, {"formula": "Rh2ZrAl", "space_group": "I4/mmm", "share_of_atoms": 0.5, "formation_energy_eV_per_atom": -1.044, "structure_is_from": "OQMD"}], "energy_above_that_mixture_meV_per_atom": 56}, "notes_on_the_results": {"notes": ["No lower state came from starting with parallel or opposed spins."]}, "run_times": {"relaxation_and_ground_state": ["The learned potential PET-MAD, first guess at the structure, which DFT may not use (4 atoms): 10 s on 4 vCPUs (AMD EPYC).", "r²SCAN single point, 7 runs: from 6 s (4 atoms, 5×5×5 k-mesh, spin-polarised) to 25 s (8 atoms, 256 k-points, spin-polarised, light settings) on 4 vCPUs (Intel Xeon), summing to 94 s.", "r²SCAN relaxation, 2 runs (4 atoms): 8 s (9×9×9 k-mesh, 4 steps) and 22 s (15×15×15 k-mesh, 3 steps) on 4 vCPUs (Intel Xeon).", "r²SCAN single point with band energies (4 atoms, 9×9×9 k-mesh, bands at 132 k-points): 11 s on 4 vCPUs (Intel Xeon).", "Together these used 9.7 vCPU-minutes."]}}